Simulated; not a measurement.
{"formula": "C16H18Cl2N2O10Pd", "space_group": "P-1", "property": "Bader charges", "method": {"name": "r²SCAN+rVV10, with Bader's analysis of the density", "program": "our DFT code", "known_error": "In our tests on over 100 crystals, our DFT code's and VASP's mean charges of an element differed by 0.01 e in the median, and by about 0.3 e at most, in perchlorates, where our DFT code's match a calculation with all the electrons."}, "notes": ["Sites are numbered by element in the order of the structure's list, and are given only where an element's atoms differ by 0.05 e or more.", "A Bader charge is not an oxidation state: in a salt it's usually smaller, and in an alloy it also counts how the atoms share the space.", "Our own script averages the atoms' charges, and gives any maximum of the density on a bond between two like atoms of a non-metal or metalloid to those atoms.", "The remaining notes are on the crystal's structure and ground state.", "In a crystal of molecules, the gap in r²SCAN+rVV10 was typically 35 to 45% narrower than by G₀W₀ in our tests."], "values": {"mean_charges_e": {"N": -1.27, "H": 0.28, "Pd": 0.76, "C": 0.63, "O": -1.22, "Cl": -0.56}, "charges_of_unlike_sites_e": {"H1": 0.64, "H2": 0.13, "H3": 0.03, "H4": 0.06, "H5": 0.62, "H6": 0.04, "H7": 0.16, "H8": 0.17, "H9": 0.67, "C1": 0.01, "C2": 0.46, "C3": 0.02, "C4": 0.55, "C5": 0.53, "C6": 0.02, "C7": 1.72, "C8": 1.7}, "mean_basin_volumes_Å3": {"N": 11.8, "H": 4.8, "Pd": 18.8, "C": 8.3, "O": 17.1, "Cl": 30.8}}, "structure": {"cell": {"a": 4.892, "b": 7.688, "c": 13.87, "alpha": 97.47, "beta": 99.86, "gamma": 99.15}, "sites": [["N", "2i", 0.0053, 0.1387, 0.8868], ["H", "2i", -0.0146, 0.0648, 0.4183], ["H", "2i", 0.0478, 0.3846, 0.664], ["H", "2i", 0.0899, 0.646, 0.561], ["H", "2i", -0.0014, 0.2916, 0.3214], ["H", "2i", 0.1403, 0.3933, 0.1091], ["H", "2i", 0.2622, 0.4197, 0.42], ["H", "2i", 0.3799, 0.0079, 0.1916], ["H", "2i", 0.394, 0.292, 0.9547], ["H", "2i", 0.4126, 0.1762, 0.5105], ["Pd", "1a", 0, 0, 0], ["C", "2i", 0.0333, 0.316, 0.7268], ["C", "2i", 0.0751, 0.3147, 0.4014], ["C", "2i", 0.1971, 0.8157, 0.2743], ["C", "2i", 0.2046, 0.9027, 0.1927], ["C", "2i", 0.2286, 0.2661, 0.8891], ["C", "2i", 0.2488, 0.3581, 0.8101], ["C", "2i", 0.4413, 0.8658, 0.3587], ["C", "2i", 0.5009, 0.4959, 0.8113], ["O", "2i", 0.1564, 0.1569, 0.4327], ["O", "2i", 0.3039, 0.486, 0.1065], ["O", "2i", 0.3412, 0.0385, 0.649], ["O", "2i", 0.4018, 0.7955, 0.4374], ["O", "2i", 0.4759, 0.4222, 0.2566], ["Cl", "2i", 0.2228, 0.8014, 0.9162]], "relaxed_in": "r²SCAN+rVV10", "starting_structure": "a measured one from the Crystallography Open Database"}, "ground_state": {"method": "r²SCAN+rVV10", "program": "our DFT code", "energy_above_hull_meV_per_atom": 190, "magnetic_order": "none"}, "notes_on_the_results": {"notes": ["The remaining notes are on the crystal's structure and ground state.", "Its volume ends 6% smaller than in the measured structure from which it began. The calculation leaves out thermal and zero-point expansion."]}, "run_times": {"this_property": ["Our DFT code, r²SCAN+rVV10 single point with Bader charges (49 atoms, 96 k-points): 44 s on 16 vCPUs (AMD EPYC)."]}}